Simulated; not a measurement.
{"formula": "Ba2SnTe2S2", "space_group": "P2_1/m", "property": "band gap under pressure", "method": {"name": "r²SCAN+rVV10, from cells of slightly less and more volume with the shape and atoms relaxed, at 0 K", "program": "dft", "known_error": "In our tests of r²SCAN on nine mostly stiff crystals without moments, the gap's dE/d ln V was on average 1.0 eV from the measured one and its dE/dP 7 meV per GPa, though a soft crystal's error per GPa can be many times that."}, "notes": ["The slopes leave out spin–orbit coupling, which can change them.", "The remaining notes are on the crystal's structure and ground state.", "Without spin–orbit coupling, a narrow gap in r²SCAN+rVV10 of a compound of Sb, Te, Hg or Tl can be too wide as well as too narrow."], "caution": "Some of these results are doubtful; see the notes after them.", "structure": {"cell": {"a": 7.555, "b": 7.127, "c": 9.043, "beta": 107.29}, "sites": [["Ba", "2e", 0.1939, 0.25, 0.0459], ["Ba", "2e", 0.2152, 0.25, 0.5581], ["Sn", "2e", 0.7649, 0.25, 0.6876], ["Te", "2e", 0.5903, 0.25, 0.3791], ["Te", "2e", 0.6083, 0.25, 0.921], ["S", "4f", 0.0124, 0.0034, 0.2582]], "relaxed_in": "r²SCAN+rVV10", "starting_structure": "a guess, made by putting other elements into another crystal's structure, and relaxing or resizing it with learned potentials"}, "values": {"gap_slope_with_pressure_meV_per_GPa": -125, "gap_slope_with_log_volume_eV": 3.8, "least_direct_gap_slope_with_log_volume_eV": null, "hydrostatic_bulk_modulus_GPa": 30.5}, "ground_state": {"method": "r²SCAN+rVV10", "program": "dft", "energy_above_hull_meV_per_atom": 0, "band_gap_eV": 0.98, "band_gap_with_spin_orbit_eV": 0.9, "magnetic_order": "none"}, "notes_on_the_results": {"notes": ["With 2% less and more volume (steps of 0.02 in ln V), and the shape and atoms relaxed, the pressure changes by +0.64 and −0.58 GPa, which is a bulk modulus of 30.5 GPa. Each 1% of volume changes a by 0.36%, b by 0.35% and c by 0.31%, and the angles too.", "The r²SCAN+rVV10 gap changes by −78 meV when squeezed and by +74 meV when stretched, so dE/d ln V is 3.80 eV and dE/dP is −124.8 meV per GPa.", "The least direct gap changes by −54 meV when squeezed and by +35 meV when stretched. Those make no single slope. The squeezed side alone gives a dE/d ln V of 2.69 eV and the stretched side 1.75, and neither counts as a result."]}, "run_times": {"this_property": ["r²SCAN+rVV10 relaxation in a fixed cell, 9 runs (14 atoms, 90 k-points): from 25 s (3 steps) to 43 s (5 steps) on 16 vCPUs (AMD EPYC), summing to 4.7 min.", "r²SCAN+rVV10 single point with band energies, 3 runs (14 atoms, 24 k-points, bands at 34 k-points): 10 to 19 s each on 16 vCPUs (AMD EPYC), summing to 45 s.", "Together these used 87 vCPU-minutes."]}}